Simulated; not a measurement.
{"formula": "Au2TaAl", "space_group": "P4mm", "property": "orbital make-up of the electronic states", "method": {"name": "r²SCAN, with Löwdin's projections of the states", "program": "our DFT code", "known_error": "In our tests on 61 crystals, our DFT code and VASP agreed within 0.05 eV on a centre and 1 point on a share nine times in ten, but another choice of orbitals often changes a share by 10 to 60% of itself, and typically moves a centre by 0.1 eV, or by 0.3 for an early metal's d and 0.7 for a metal's p."}, "notes": ["Our DFT code projects the states on free atoms' orbitals, made orthogonal by Löwdin's method, and our own script averages over energy, so counts and shares are approximate.", "A shell's centre is the mean energy of the middle 80% of its filled states, over all its element's atoms, and its marks are the means around their 10% and 90% points. Its count includes its share of the bonds, so a formally empty shell has one too.", "Energies are from the Fermi level, and states are counted down to −12 eV, or −17 for Ta 5d and Al 3p. A shell may have gaps between its marks, so its centre is a mean and needn't be a level. Weight in a distant band can pull a mark far out, and the centre too.", "Densities of states are of both spins, and are converged to about 5%, except beside narrow peaks and in dips. Those at the Fermi level are averaged over about 0.1 eV, so beside a steep edge they take in its tail.", "The rest of the states lies in shells that aren't named, such as most elements' outer s, or in no orbital, as between the atoms. Most metals' empty p shells aren't projected on, so their neighbours' counts and shares take in part of that weight.", "These states are calculated without spin–orbit coupling, which would split Au 5d and Ta 5d."], "values": {"filled_shells": {"Au 5d": {"electrons_per_atom": 9.6, "centre_eV": -5.27, "lower_mark_eV": -7.0, "upper_mark_eV": -3.2}, "Ta 5d": {"electrons_per_atom": 4.2, "centre_eV": -2.57, "lower_mark_eV": -6.0, "upper_mark_eV": -0.6}, "Al 3p": {"electrons_per_atom": 2.3, "centre_eV": -4.5, "lower_mark_eV": -8.5, "upper_mark_eV": -1.2}}, "states_at_the_fermi_level_per_eV_per_atom": 0.25, "mean_states_per_eV_per_atom_in_ranges_from_the_fermi_level": {"−1.5 to 0 eV": 0.45, "−0.3 to 0 eV": 0.28, "0 to 0.3 eV": 0.24, "0 to 1.5 eV": 0.39}, "shares_at_the_fermi_level_percent": {"Ta 5d": 45, "Au 5d": 13, "Al 3p": 12, "the rest": 30}, "states_at_the_fermi_level_per_eV_per_atom_of_its_element": {"Au 5d": 0.065, "Ta 5d": 0.45, "Al 3p": 0.12}}, "structure": {"cell": {"a": 2.944, "c": 7.72}, "sites": [["Au", "1a", 0, 0, 0], ["Au", "1b", 0.5, 0.5, 0.2835], ["Ta", "1a", 0, 0, 0.537], ["Al", "1b", 0.5, 0.5, 0.7822]], "relaxed_in": "r²SCAN", "starting_structure": "a calculated one from the Alexandria database"}, "ground_state": {"method": "r²SCAN", "program": "our DFT code", "energy_above_hull_meV_per_atom": 35, "magnetic_order": "none"}, "notes_on_the_results": {"notes": ["Within 1.5 eV of the Fermi level the density of states, per eV and atom and averaged over about 0.1 eV, is highest (0.69) at −1.30 eV. Within 1.5 eV of the Fermi level it is lowest (0.24) at +0.20 eV."]}, "run_times": {"this_property": ["Our DFT code, r²SCAN single point with density of states (4 atoms, 720 k-points, 4,356-point k-mesh for the density of states): 35 s on 4 vCPUs (AMD EPYC)."]}}